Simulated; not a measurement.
{"property": "binding energies and charge levels of a defect pair", "host": "monoclinic ZrO₂", "formula": "ZrO2", "space_group": "P2_1/c", "defect": "C on a site of O next to Ta on a site of Zr", "symbol": "C_O–Ta_Zr", "method": "The defects' values and the gaps are calculated by DFT, and not measured. The main ones are the hybrid HSE06's, with PBE0's and r²SCAN's beside them where those were obtained. The program is the DFT code, a plane-wave PAW code, at 420 eV, with one mean-value k-point in each supercell. In every functional the cell is held at r²SCAN's lattice, and the host's sites and the distances between them are r²SCAN's. At each charge r²SCAN relaxed many starts in the small cell (sites, bonds made or broken, spins and random moves), and the best of those in the main cell. HSE06 then relaxed the best few at the charges that might be stable, with further starts where a carrier might settle on one atom. PBE0, whose gap is wider, relaxed HSE06's lowest states again. Charged cells have Kumagai and Oba's correction (Phys. Rev. B 89, 195205), by our own code, with the static permittivity. Band edges are the perfect crystal's in the same functional, a hybrid's from a coarse mesh plus r²SCAN's change to a fine one, and they aren't shifted to the measured gap. As a check of the size, r²SCAN's lowest structures were relaxed again in the large cell. There is no spin–orbit coupling, dispersion term or vibrational energy. Each run's spin is collinear and fixed. Open shells with no net spin were tried only on dangling bonds in a covalent crystal, or where some moments had turned over by themselves. Holes on separate anions were mostly tried only with parallel spins, so their net spin is undecided.", "known_error": "Against 60 measured levels of pairs, most of them in Si and none a deep one in an oxide, this method's HSE06 missed by 0.09 eV on average and by at most 0.42, so close levels or spins may be in the wrong order, and 14 of the 60 came out metastable or at or beyond a band's edge. Against 18 measured binding energies HSE06 missed by 0.21 eV on average and by at most 0.74, nearly always binding too strongly. Other functionals' values weren't checked against measurements. Levels in wide-gap oxides and nitrides are probably less sure, since they move with the share of exact exchange. The large cell moved about 95% of r²SCAN's levels and bindings by 0.09 eV or less, though it tends to move a layered host's further. Searching 61 defects again, with three times the random moves, found a lower state in HSE06 for 5 of them, by 0.2 to 0.5 eV, and at 7 of 183 stable charges.", "definitions": "The two parts are nearest neighbours of their kinds of site, and an interstitial lies beside its partner or on an atom beside it. A binding energy is the separate parts' energy less the pair's, so it's positive where they attract. At a fixed charge the parts share it in the cheapest way that their counted states allow, which may leave a hole (h⁺) or an electron (e⁻) to the crystal. At a given Fermi level each has its own stable charge, and electrons come and go at that level. A neutral defect is the lowest of its neutral state and its charged ones with their carriers given to the crystal, at the band's edge or self-trapped. Each charge has the lowest sites, shape and spin that were found for it, so a level may join states on unlike sites. Levels are thermodynamic. Stable charges, structures and unlabelled values are HSE06's. A level at or just beyond an edge is of a localised state, and may lie inside the real gap, above all where HSE06's is too narrow. Another functional's values are for the same charges, from its own valence band, and may lie outside its own gap. They're left out where no such state was obtained in it, or its lowest isn't counted. A state isn't counted if a carrier has over 30% of its weight spread on the far half of the atoms, so shallow, hydrogen-like levels are missing, and such a donor or acceptor shows as charged across the gap. Nor is one in which the host breaks down at an extreme charge, by joining its anions with more holes than the parts bring or by further atoms leaving their sites, though most that have a milder charge's shape do count, as do most pairs with v_O at +2. Such states weren't searched in full. A state's energy is its cell's less the perfect cell's, with its electrons exchanged at the valence band's top and no reservoir for its atoms. Its nearest atoms are in Å from its middle. An atom's moment is the spin in its share of the cell, which can be a neighbour's dangling bond's. A small v is a vacancy.", "notes_with_values_in_HSE06_unless_they_name_another_method": ["Some of these results are doubtful; see the notes after them."], "band_gap_eV": {"HSE06": 5.21, "PBE0": 5.97, "r2SCAN": 4.16}, "binding_energies": {"at_fixed_charge": [{"reaction": "C_O(+6) + Ta_Zr(+1) → C_O–Ta_Zr(+7)", "binding_eV": {"HSE06": -1.03, "PBE0": -1.01, "r2SCAN": -1.04, "r2SCAN_in_the_large_cell": -1.04}}, {"reaction": "C_O(+4) + Ta_Zr(+1) → C_O–Ta_Zr(+5)", "binding_eV": {"HSE06": -0.12, "PBE0": -0.15, "r2SCAN": -0.25, "r2SCAN_in_the_large_cell": -0.24}}, {"reaction": "C_O(-2) + Ta_Zr(+1) → C_O–Ta_Zr(-1)", "binding_eV": {"HSE06": 1.05, "PBE0": 1.05, "r2SCAN": 1.04, "r2SCAN_in_the_large_cell": 1.05}}], "by_fermi_level_in_HSE06": [{"fermi_level": "the host's own trapped hole's", "reaction": "C_O(+6) + Ta_Zr(+1) → C_O–Ta_Zr(+7)", "doubt": "Undecided, since in HSE06 it would move by -0.7 eV with the rearranged states that aren't counted.", "binding_eV": {"HSE06": -1.03}}, {"fermi_level": "mid-gap", "reaction": "C_O(+3) + Ta_Zr(+1) → C_O–Ta_Zr(+5) + e⁻", "binding_eV": {"HSE06": -0.13}}, {"fermi_level": "the conduction band's bottom", "reaction": "C_O(-2) + Ta_Zr(0) → C_O–Ta_Zr(-1) + e⁻", "binding_eV": {"HSE06": 0.41}}], "between_neutral_defects_in_HSE06": {"binding_eV": {"HSE06": 2.37}, "with_their_carriers_in_the_crystal": []}, "further_apart_in_r2SCAN": {"charge": -1, "about": "Some pairings beyond nearest neighbours, on the nearest pair's kinds of site, each relaxed once at its spin, with no search. A negative energy means that it's bound more strongly.", "pairings": [{"sites_apart_Å": 3.88, "energy_above_the_nearest_pair_eV": {"r2SCAN": 0.69}}, {"sites_apart_Å": 4.05, "energy_above_the_nearest_pair_eV": {"r2SCAN": 0.7}}, {"sites_apart_Å": 4.27, "energy_above_the_nearest_pair_eV": {"r2SCAN": 0.69}}, {"sites_apart_Å": 4.4, "energy_above_the_nearest_pair_eV": {"r2SCAN": 0.73}}, {"sites_apart_Å": 4.47, "energy_above_the_nearest_pair_eV": {"r2SCAN": 0.68}}, {"sites_apart_Å": 4.52, "energy_above_the_nearest_pair_eV": {"r2SCAN": 0.58}}, {"sites_apart_Å": 4.63, "energy_above_the_nearest_pair_eV": {"r2SCAN": 0.7}}, {"sites_apart_Å": 4.94, "energy_above_the_nearest_pair_eV": {"r2SCAN": 0.74}}]}}, "stable_charges_in_HSE06": [7, 5, -1], "charge_transition_levels": [{"transition": "(+7/+5)", "above_valence_band_eV": {"HSE06": 2.02, "PBE0": 2.41, "r2SCAN": 1.21, "r2SCAN_in_the_large_cell": 1.22}, "below_conduction_band_in_HSE06_eV": 3.19}, {"transition": "(+5/-1)", "above_valence_band_eV": {"HSE06": 2.69, "PBE0": 3.08, "r2SCAN": 1.92, "r2SCAN_in_the_large_cell": 1.92}, "below_conduction_band_in_HSE06_eV": 2.51}], "levels_of_metastable_charges_between": [{"transition": "(+7/+6)", "above_valence_band_eV": {"HSE06": 2.81, "r2SCAN": 1.98}, "below_conduction_band_in_HSE06_eV": 2.4}, {"transition": "(+6/+5)", "above_valence_band_eV": {"HSE06": 1.23, "r2SCAN": 0.43}, "below_conduction_band_in_HSE06_eV": 3.98}, {"transition": "(+5/+4)", "above_valence_band_eV": {"HSE06": 2.92, "r2SCAN": 2.01}, "below_conduction_band_in_HSE06_eV": 2.29}, {"transition": "(+4/+3)", "above_valence_band_eV": {"HSE06": 2.55, "r2SCAN": 1.79}, "below_conduction_band_in_HSE06_eV": 2.66}, {"transition": "(+3/+2)", "above_valence_band_eV": {"HSE06": 2.61, "r2SCAN": 1.86}, "below_conduction_band_in_HSE06_eV": 2.59}, {"transition": "(+2/+1)", "above_valence_band_eV": {"HSE06": 2.71, "PBE0": 3.11, "r2SCAN": 2.07, "r2SCAN_in_the_large_cell": 2.08}, "below_conduction_band_in_HSE06_eV": 2.5}, {"transition": "(+1/0)", "above_valence_band_eV": {"HSE06": 2.81, "r2SCAN": 1.89}, "below_conduction_band_in_HSE06_eV": 2.4}, {"transition": "(0/-1)", "above_valence_band_eV": {"HSE06": 2.56, "r2SCAN": 1.91}, "below_conduction_band_in_HSE06_eV": 2.64}], "levels_at_or_just_beyond_an_edge_in_HSE06": [{"transition": "(-1/-2)", "above_valence_band_eV": {"HSE06": 5.26, "PBE0": 5.67, "r2SCAN": 4.47}, "below_conduction_band_in_HSE06_eV": -0.05, "below_conduction_band_in_PBE0_eV": 0.3}], "parts_alone": {"C_O": {"stable_charges_in_HSE06": [6, 4, 3, -2], "charge_transition_levels": [{"transition": "(+6/+4)", "above_valence_band_eV": {"HSE06": 2.47, "PBE0": 2.84, "r2SCAN": 1.6, "r2SCAN_in_the_large_cell": 1.63}, "below_conduction_band_in_HSE06_eV": 2.73}, {"transition": "(+4/+3)", "above_valence_band_eV": {"HSE06": 2.59, "PBE0": 2.96, "r2SCAN": 1.79, "r2SCAN_in_the_large_cell": 1.76}, "below_conduction_band_in_HSE06_eV": 2.61}, {"transition": "(+3/-2)", "above_valence_band_eV": {"HSE06": 2.95, "PBE0": 3.34, "r2SCAN": 2.2, "r2SCAN_in_the_large_cell": 2.21}, "below_conduction_band_in_HSE06_eV": 2.26}], "levels_of_metastable_charges_between": [{"transition": "(+6/+5)", "above_valence_band_eV": {"HSE06": 3.04, "PBE0": 3.4, "r2SCAN": 2.19, "r2SCAN_in_the_large_cell": 2.17}, "below_conduction_band_in_HSE06_eV": 2.17}, {"transition": "(+5/+4)", "above_valence_band_eV": {"HSE06": 1.91, "PBE0": 2.28, "r2SCAN": 1.02, "r2SCAN_in_the_large_cell": 1.08}, "below_conduction_band_in_HSE06_eV": 3.3}, {"transition": "(+3/+2)", "above_valence_band_eV": {"HSE06": 3.04, "PBE0": 3.44, "r2SCAN": 2.27, "r2SCAN_in_the_large_cell": 2.24}, "below_conduction_band_in_HSE06_eV": 2.17}, {"transition": "(+2/+1)", "above_valence_band_eV": {"HSE06": 2.88, "PBE0": 3.27, "r2SCAN": 2.08, "r2SCAN_in_the_large_cell": 2.09}, "below_conduction_band_in_HSE06_eV": 2.32}, {"transition": "(+1/0)", "above_valence_band_eV": {"HSE06": 3.0, "PBE0": 3.4, "r2SCAN": 2.45, "r2SCAN_in_the_large_cell": 2.46}, "below_conduction_band_in_HSE06_eV": 2.2}, {"transition": "(0/-1)", "above_valence_band_eV": {"HSE06": 3.06, "PBE0": 3.43, "r2SCAN": 2.12, "r2SCAN_in_the_large_cell": 2.12}, "below_conduction_band_in_HSE06_eV": 2.15}, {"transition": "(-1/-2)", "above_valence_band_eV": {"HSE06": 2.76, "PBE0": 3.15, "r2SCAN": 2.1, "r2SCAN_in_the_large_cell": 2.12}, "below_conduction_band_in_HSE06_eV": 2.45}]}, "Ta_Zr": {"stable_charges_in_HSE06": [1, 0], "charge_transition_levels": [{"transition": "(+1/0)", "above_valence_band_eV": {"HSE06": 4.57, "PBE0": 4.96, "r2SCAN": 3.87, "r2SCAN_in_the_large_cell": 3.87}, "below_conduction_band_in_HSE06_eV": 0.64}]}}, "states": [{"method": "HSE06", "charge": 7, "stable_for_fermi_levels_eV": [0.0, 2.02], "net_spin_μB": 0, "structure": "One O lies between the sites, with 1 C at 1.27 Å, 1 Ta at 2.07 Å and 5 O at 2.20 to 2.75 Å. One Ta lies 0.47 Å from a 7-fold site of Zr, with 6 O at 1.90 to 2.07 Å and 1 C at 2.88 Å. One C lies between the sites, with 3 O at 1.27 to 1.28 Å, 1 Zr at 2.55 Å and 1 Ta at 2.88 Å. A 3-fold site of O is empty, 1.24 Å from the O, 2.38 Å from the Ta and 2.13 Å from the C. A 3-fold site of O is empty, 1.75 Å from the O, 2.44 Å from the Ta and 2.35 Å from the C. The two empty sites are 2.85 Å apart.", "energy_eV": {"HSE06": -5440.867}, "of_which_Kumagai_Oba_correction_eV": 3.835, "nearest_atoms": ["O 0.32 -0.19 -0.16", "Ta -1.53 0.09 0.74", "C 0.48 0.32 -1.31", "O 0.42 -0.41 -2.35", "O 0.88 1.52 -1.44", "O -2.81 -1.04 1.58", "O -2.18 1.55 1.82", "O -0.38 -0.53 2.16", "O -1.79 1.49 -0.71", "O -2.09 -1.03 -0.90", "O 2.61 1.61 1.65", "Zr 1.98 -2.57 0.19", "Zr 1.42 0.45 2.90", "Zr 1.98 2.96 0.11", "Zr -0.81 -2.32 -2.09", "O 1.00 -3.00 -1.64", "Zr 2.64 0.56 -2.64", "O 0.58 -3.85 0.90", "O 0.13 3.65 -0.17", "O 0.16 1.93 3.44", "O 2.94 -0.91 -1.10", "O 2.45 -1.05 1.56", "O -1.78 -3.66 -0.85"], "next_state_found": {"method": "HSE06", "higher_by_eV": {"HSE06": 0.18}, "net_spin_μB": 0, "structure": "One Ta lies 0.46 Å from a 7-fold site of Zr, with 7 O at 1.90 to 2.41 Å and 1 C at 2.53 Å. One C lies between the sites, with 3 O at 1.27 to 1.28 Å, 1 Ta at 2.53 Å and 1 Zr at 2.85 Å. A 3-fold site of O is empty, 4.10 Å from the Ta and 2.49 Å from the C. Those two atoms are 2.53 Å apart. Of the host's other atoms, these have drawn apart: O–Zr from 2.07 to 2.73 Å."}}, {"method": "HSE06", "charge": 6, "stable_for_fermi_levels_eV": null, "net_spin_μB": 1, "structure": "One O lies between the sites, with 1 C at 1.31 Å, 1 Ta at 2.04 Å and 7 O at 2.28 to 2.94 Å. One Ta lies 0.40 Å from a 7-fold site of Zr, with 6 O at 1.93 to 2.04 Å. One C lies between the sites, with 3 O at 1.31 to 1.33 Å and 1 Zr at 2.27 Å. A 3-fold site of O is empty, 1.43 Å from the O, 2.35 Å from the Ta and 2.27 Å from the C. A 3-fold site of O is empty, 1.58 Å from the O, 2.38 Å from the Ta and 2.32 Å from the C. The two empty sites are 2.85 Å apart. Its largest moments, in μB, are 0.44 on C, 0.15 on Zr, 0.10 on O and 0.10 on O.", "energy_eV": {"HSE06": -5438.057}, "of_which_Kumagai_Oba_correction_eV": 2.806}, {"method": "HSE06", "charge": 5, "stable_for_fermi_levels_eV": [2.02, 2.69], "net_spin_μB": 0, "structure": "One Ta lies on a 7-fold site of Zr, with 6 O at 1.91 to 2.20 Å and 1 C at 2.24 Å. One C lies between the sites, with 2 O at 1.28 to 1.30 Å, 1 Ta at 2.24 Å and 1 Zr at 2.65 Å. A 3-fold site of O is empty, 2.36 Å from the Ta and 4.09 Å from the C. Those two atoms are 2.24 Å apart.", "energy_eV": {"HSE06": -5436.825}, "of_which_Kumagai_Oba_correction_eV": 1.898, "nearest_atoms": ["Ta -0.68 0.16 -0.10", "C 0.60 0.45 -1.91", "O 0.88 -0.43 -2.81", "O 1.25 1.56 -2.08", "O 0.90 1.02 0.56", "O 0.40 -1.51 -0.34", "O -1.43 1.58 -1.29", "O -1.86 -1.02 1.15", "O -1.81 -0.95 -1.53", "O -1.71 1.55 1.26", "Zr -1.23 -2.29 2.80", "Zr 2.00 0.56 2.36", "O -0.26 -1.28 4.40", "Zr 2.99 0.46 -3.05", "O 0.63 -3.09 2.91", "O 0.59 1.84 3.06", "O -0.91 1.64 -3.92", "Zr -0.36 -2.29 -2.45", "O 2.52 -0.96 3.69", "O 2.88 -1.03 1.07", "Zr -0.37 3.21 -2.58"], "next_state_found": {"method": "HSE06", "higher_by_eV": {"HSE06": 0.07}, "net_spin_μB": 0, "structure": "One Ta lies on a 7-fold site of Zr, with 6 O at 1.98 to 2.13 Å and 1 C at 2.32 Å. One C lies between the sites, with 2 O at 1.28 to 1.31 Å, 1 Ta at 2.32 Å and 1 Zr at 2.69 Å. A 3-fold site of O is empty, 2.25 Å from the Ta and 2.12 Å from the C. Those two atoms are 2.32 Å apart."}}, {"method": "HSE06", "charge": 4, "stable_for_fermi_levels_eV": null, "net_spin_μB": 1, "structure": "One Ta lies 0.31 Å from a 7-fold site of Zr, with 6 O at 1.97 to 2.22 Å and 1 C at 2.17 Å. One C lies between the sites, with 2 O at 1.34 to 1.37 Å, 1 Ta at 2.17 Å and 2 Zr at 2.68 to 2.70 Å. A 3-fold site of O is empty, 2.24 Å from the Ta and 1.10 Å from the C. Those two atoms are 2.17 Å apart. Of the host's other atoms, these have drawn apart: Zr–O from 2.16 to 3.16 Å. Its largest moments, in μB, are 0.44 on C, 0.16 on Ta, 0.14 on O and 0.10 on O.", "energy_eV": {"HSE06": -5433.908}, "of_which_Kumagai_Oba_correction_eV": 1.25}, {"method": "HSE06", "charge": 3, "stable_for_fermi_levels_eV": null, "net_spin_μB": 0, "structure": "One C lies 0.83 Å from a 3-fold site of O, with 1 O at 1.30 Å, 1 Ta at 2.21 Å and 1 Zr at 2.24 Å. One Ta lies on a 7-fold site of Zr, with 6 O at 1.95 to 2.19 Å and 1 C at 2.21 Å. Those two atoms are 2.21 Å apart.", "energy_eV": {"HSE06": -5431.36}, "of_which_Kumagai_Oba_correction_eV": 0.727}, {"method": "HSE06", "charge": 2, "stable_for_fermi_levels_eV": null, "net_spin_μB": 1, "structure": "One C lies 0.74 Å from a 3-fold site of O, with 1 O at 1.42 Å, 1 Ta at 2.13 Å and 1 Zr at 2.18 Å. One Ta lies on a 7-fold site of Zr, with 6 O at 1.97 to 2.23 Å and 1 C at 2.13 Å. Those two atoms are 2.13 Å apart. Its largest moments, in μB, are 0.66 on C.", "energy_eV": {"HSE06": -5428.746}, "of_which_Kumagai_Oba_correction_eV": 0.319}, {"method": "HSE06", "charge": 1, "stable_for_fermi_levels_eV": null, "net_spin_μB": 0, "structure": "One C lies 0.44 Å from a 4-fold site of O, with 1 O at 1.54 Å, 1 Ta at 2.01 Å and 3 Zr at 2.26 to 2.38 Å. One Ta lies on a 7-fold site of Zr, with 6 O at 1.94 to 2.40 Å and 1 C at 2.01 Å. Those two atoms are 2.01 Å apart.", "energy_eV": {"HSE06": -5426.037}, "of_which_Kumagai_Oba_correction_eV": 0.084}, {"method": "HSE06", "charge": 0, "stable_for_fermi_levels_eV": null, "net_spin_μB": 1, "structure": "One C lies on a 4-fold site of O, with 1 Ta at 2.05 Å, 3 Zr at 2.25 to 2.35 Å and 6 O at 2.54 to 2.87 Å. One Ta lies on a 7-fold site of Zr, with 6 O at 1.95 to 2.28 Å and 1 C at 2.05 Å. Those two atoms are 2.05 Å apart. Its largest moments, in μB, are 0.68 on C.", "energy_eV": {"HSE06": -5423.231}, "of_which_Kumagai_Oba_correction_eV": 0}, {"method": "HSE06", "charge": -1, "stable_for_fermi_levels_eV": [2.69, 5.21], "net_spin_μB": 0, "structure": "One C lies on a 4-fold site of O, with 1 Ta at 1.98 Å, 3 Zr at 2.17 to 2.24 Å and 4 O at 2.63 to 2.75 Å. One Ta lies on a 7-fold site of Zr, with 1 C at 1.98 Å and 6 O at 2.01 to 2.27 Å. Those two atoms are 1.98 Å apart.", "energy_eV": {"HSE06": -5420.668}, "of_which_Kumagai_Oba_correction_eV": 0.07, "nearest_atoms": ["C -0.28 -0.68 -0.66", "Ta 0.28 0.68 0.66", "O 1.49 2.13 -0.02", "O 1.99 -0.35 1.01", "O -1.21 1.79 1.64", "Zr -1.87 -1.83 0.28", "Zr -1.45 0.27 -2.29", "O 1.07 1.38 2.62", "O -0.75 -0.78 1.99", "Zr 0.71 -2.28 -1.89", "O -0.83 1.88 -0.92", "O -2.74 -1.18 -1.59", "O 0.09 -0.85 -3.38", "O -0.82 -3.49 -0.92", "O 2.51 -1.25 -1.63"], "next_state_found": {"method": "HSE06", "higher_by_eV": {"HSE06": 0.04}, "net_spin_μB": 0, "structure": "One C lies on a 4-fold site of O, with 1 Ta at 1.98 Å, 3 Zr at 2.16 to 2.22 Å and 5 O at 2.56 to 2.77 Å. One Ta lies on a 7-fold site of Zr, with 1 C at 1.98 Å and 6 O at 2.00 to 2.26 Å. Those two atoms are 1.98 Å apart."}}, {"method": "HSE06", "charge": -2, "stable_for_fermi_levels_eV": null, "net_spin_μB": 1, "structure": "One Ta lies on a 7-fold site of Zr, with 1 C at 2.03 Å and 6 O at 2.08 to 2.28 Å. One C lies on a 4-fold site of O, with 1 Ta at 2.03 Å, 3 Zr at 2.13 to 2.20 Å and 3 O at 2.71 to 2.76 Å. Those two atoms are 2.03 Å apart. Its largest moments, in μB, are 0.45 on Ta and 0.11 on Zr.", "energy_eV": {"HSE06": -5415.406}, "of_which_Kumagai_Oba_correction_eV": 0.282}], "search": {"charges_tried": [-3, -2, -1, 0, 1, 2, 3, 4, 5, 6, 7, 8], "r2SCAN_relaxations_in_the_small_cell": 793, "r2SCAN_relaxations_in_the_main_cell": 80, "HSE06_relaxations": 42}, "host_crystal": {"lattice": "relaxed in r²SCAN", "primitive_cell_Å": ["5.1540 0.0000 -0.0098", "0.0000 5.2256 0.0000", "-0.8618 0.0000 5.2606"], "atoms_Å": ["Zr 0.9036 0.2201 1.5249", "Zr 3.3885 5.0055 3.7259", "Zr 3.8195 2.8328 1.0956", "Zr 0.4727 2.3927 4.1552", "O -0.1904 3.8812 2.7459", "O 4.4826 1.3444 2.5049", "O 4.0516 1.2684 5.1352", "O 0.2405 3.9572 0.1156", "O 1.6574 0.8734 3.4432", "O 2.6348 4.3522 1.8076", "O 2.2039 3.4861 4.4379", "O 2.0883 1.7394 0.8129"], "static_permittivity_in_r2SCAN_xx_yy_zz": [22.5, 21.0, 16.8], "supercells": {"small": {"atoms": 72, "nearest_image_Å": 9.6}, "main": {"atoms": 144, "nearest_image_Å": 12.5, "matrix": [[-1, -2, -1], [1, -2, 1], [-2, 1, 1]], "k_point": [0.23, -0.23, 0.208]}, "large": {"atoms": 288, "nearest_image_Å": 16}}}, "notes_on_the_results": {"notes_with_values_in_HSE06_unless_they_name_another_method": ["C_O–Ta_Zr(+7) has more of the host's atoms off their sites than at -1, so its further carriers may be held by the rearranged host as much as by the defect.", "C_O–Ta_Zr(+7) has a charge correction of 3.8 eV, so its energy is less sure.", "C_O–Ta_Zr(+7) fits a point charge poorly, so its correction may be off by 0.2 eV, by a rough estimate.", "C_O(+6) has a charge correction of 2.8 eV, so its energy is less sure.", "C_O(+6) fits a point charge poorly, so its correction may be off by 0.2 eV, by a rough estimate.", "C_O(+4) has more of the host's atoms off their sites than at -2, so its further carriers may be held by the rearranged host as much as by the defect.", "Ta_Zr(+3) has a state in which atoms of the host have joined or left their sites to take the further holes, which isn't counted. It would lie under the less positive charges for a Fermi level below 0.52 eV.", "In HSE06 the host traps a hole by itself, 0.17 eV from the band's edge, so a further one that a defect holds no more than 0.05 eV deeper isn't counted."]}, "run_times": ["search of many r²SCAN relaxations, four at a time, in the small cell, 16 runs (72 atoms): 720 to 1,939 s each on 16 vCPUs (AMD EPYC).", "r²SCAN relaxation, in the main cell, 89 runs: 39 to 275 s each on 8 vCPUs (AMD EPYC, Intel Xeon).", "HSE06 band edges, in the primitive cell (12 atoms): 15 s on 32 vCPUs (AMD EPYC).", "r²SCAN band edges, in the primitive cell, 2 runs (12 atoms): 4 to 33 s each on 32 vCPUs (AMD EPYC).", "HSE06 relaxation, in the main cell, 43 runs: 7 to 20 s each on one H100.", "r²SCAN relaxation, in the large cell, 7 runs: 4 to 17 s each on one H100.", "PBE0 relaxation, in the main cell, 7 runs: 6 to 12 s each on one H100.", "PBE0 band edges, in the primitive cell (12 atoms): 13 s on 32 vCPUs (AMD EPYC)."]}